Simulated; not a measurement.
{"formula": "Li10Zn4O9", "space_group": "P4_2/nmc", "property": "electric field gradients and quadrupole couplings", "method": {"name": "r²SCAN", "program": "dft", "known_error": "In our tests on 74 crystals, 83 quadrupole couplings of various elements lay typically 10% from the measured ones, and within 25% four times in five, though small ones can be far off."}, "notes": ["The gradients are for atoms at rest. Vzz is the tensor's principal value of largest size. A coupling is the size of eQVzz/h, for the isotope's tabulated quadrupole moment Q (Stone, IAEA, INDC(NDS)-0833, 2021). A site's number counts its element's sites in the structure's order.", "The remaining notes are on the crystal's structure and ground state.", "The gap in r²SCAN is typically 20 to 30% too narrow, by our tests."], "caution": "Some of these results are doubtful; see the notes after them.", "structure": {"origin_choice": 2, "cell": {"a": 9.666, "c": 4.624}, "sites": [["Li", "4d", 0.25, 0.25, 0.0794], ["Li", "16h", 0.0627, 0.1059, 0.5389], ["Zn", "8g", 0.25, 0.5883, 0.5184], ["O", "2a", 0.75, 0.25, 0.75], ["O", "8f", 0.5765, 0.4235, 0.25], ["O", "8g", 0.25, 0.0924, 0.3191]], "relaxed_in": "r²SCAN", "starting_structure": "a calculated one from the Materials Project"}, "values": {"sites": {"Li1": {"Vzz_1e21_V_per_m2": 0.041, "asymmetry": 0.91, "isotope": "7Li", "quadrupole_coupling_size_MHz": 0.039, "highest_NQR_line_MHz": 0.022}, "Li2": {"Vzz_1e21_V_per_m2": -0.192, "asymmetry": 0.64, "isotope": "7Li", "quadrupole_coupling_size_MHz": 0.186, "highest_NQR_line_MHz": 0.099}, "Zn": {"Vzz_1e21_V_per_m2": 1.6, "asymmetry": 0.04, "Vzz_axis": "at 49° to its shortest bond (to O)", "isotope": "67Zn", "quadrupole_coupling_size_MHz": 4.71, "highest_NQR_line_MHz": 1.41}, "O1": {"Vzz_1e21_V_per_m2": 2.01, "asymmetry": 0.0, "isotope": "17O", "quadrupole_coupling_size_MHz": 1.25, "highest_NQR_line_MHz": 0.374}, "O2": {"Vzz_1e21_V_per_m2": -4.79, "asymmetry": 0.05, "isotope": "17O", "quadrupole_coupling_size_MHz": 2.97, "highest_NQR_line_MHz": 0.89}, "O3": {"Vzz_1e21_V_per_m2": 3.55, "asymmetry": 0.13, "isotope": "17O", "quadrupole_coupling_size_MHz": 2.2, "highest_NQR_line_MHz": 0.657}}}, "ground_state": {"method": "r²SCAN", "program": "dft", "energy_above_hull_meV_per_atom": 0, "magnetic_order": "none"}, "notes_on_the_results": {"notes": ["Among the atoms of Zn, Vzz lies along 4 different directions.", "Where the asymmetry is near 1, Vzz's sign and axis say little."]}, "run_times": {"this_property": ["r²SCAN single point with electric field gradients (46 atoms, 90 k-points): 9 s on 16 vCPUs (AMD EPYC)."]}}